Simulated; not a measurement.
{"formula": "SiC", "space_group": "P6_3mc", "property": "core-level binding energy in X-ray photoemission", "of": {"line": "C 1s"}, "method": {"name": "HSE06 without the valence electrons' spin–orbit coupling, with a core electron taken out of one atom in a supercell of 72 atoms, and the valence electrons relaxed (ΔSCF)", "program": "our DFT code", "known_error": "In our tests without moments, this calculation in HSE06 missed 25 measured lines of B to Ti by 0.45 eV on average, mostly on the low side."}, "notes": ["The hole leaves the supercell charged. Our DFT code adds 0.34 eV for its periodic images, with the electrons' permittivity of 6.5 to 6.8 that it gives in r²SCAN.", "Counted from the valence band's top, an energy tells as much of that top as of the atom's charge, and a spectrum that is counted from the Fermi level would lie higher.", "The sites of C are numbered as the structure lists them, and a value without a site is the mean over its atoms.", "The energies are the calculation's own, with no measured line to set their scale. In the supercell, our DFT code's search for a lower state of the electrons was off. Satellites, vibrations and surfaces are left out.", "The remaining notes are on the crystal's structure and ground state.", "A crystal with this formula and space group has been made, but this one began from another, predicted structure, and needn't have the same arrangement of atoms.", "The gap in r²SCAN is typically 20 to 30% too narrow, by our tests."], "caution": "The crystal's structure or ground state is in some doubt; see the notes after the results.", "values": {"binding_energy_from_the_valence_band_top_eV": 280.85, "binding_energy_from_the_valence_band_top_by_site_eV": {"C1": 280.87, "C2": 280.82}, "counted_from": "the valence band's top"}, "structure": {"cell": {"a": 3.078, "c": 10.076}, "sites": [["Si", "2a", 0, 0, 0], ["Si", "2b", "1/3", "2/3", 0.2501], ["C", "2a", 0, 0, 0.1874], ["C", "2b", "1/3", "2/3", 0.4381]], "relaxed_in": "r²SCAN", "starting_structure": "a calculated one from the Alexandria database"}, "ground_state": {"method": "r²SCAN", "program": "our DFT code", "energy_above_hull_meV_per_atom": 0, "magnetic_order": "none"}, "notes_on_the_results": {"notes": ["The same calculation in plain r²SCAN gives a mean of 281.59 eV. Part of that difference is the core's own, and alike in all of the element's crystals.", "The remaining notes are on the crystal's structure and ground state.", "Another structure of this formula is level with the crystal within the error of its estimate. The estimate rests on a stored DFT result in VASP's r²SCAN, shifted by a fit to the scale of our DFT code's r²SCAN. Only the shift depends on a structure that a learned potential relaxed."]}, "run_times": {"this_property": ["Our DFT code, HSE06 single point (8 atoms, 72 k-points): 7 s on 16 vCPUs (AMD EPYC).", "Our DFT code, r²SCAN DFPT permittivity and Born charges with their ground state (8 atoms, 300 k-points, 300-point k-mesh for the density and further k-points of its own for the field's response): 8 s on 4 vCPUs (AMD EPYC).", "pydefect, image-charge correction: 2 s on 4 vCPUs (AMD EPYC).", "Our DFT code, HSE06 ΔSCF core-level binding energy from a ground state and a spin-polarised core-hole run, 2 runs (72 atoms, 2×2×2 k-mesh): 6.7 to 6.9 min each on 16 vCPUs (AMD EPYC).", "Our DFT code, r²SCAN single point (8 atoms, 72 k-points): 4 s on 4 vCPUs (AMD EPYC).", "Our DFT code, r²SCAN ΔSCF core-level binding energy from a ground state and a spin-polarised core-hole run, 2 runs (72 atoms, 2×2×2 k-mesh): 27 to 28 s each on 16 vCPUs (AMD EPYC).", "Together these used 3.9 vCPU-hours."]}}